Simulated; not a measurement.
{"formula": "BaCu3Ti4O12", "space_group": "Im-3", "property": "magnetic ordering temperature, exchange couplings and magnons", "method": {"name": "r²SCAN+U (U = 3 eV on Cu and 1.4 eV on Ti) fit to collinear orders' energies, with a classical Monte Carlo", "program": "The DFT code and UppASD 6.0.2", "known_error": "Our tests had too few crystals with such spins to give its error."}, "notes": ["The couplings are from the energies of collinear orders, with the relaxed crystal held. 12 runs were made, in cells of up to 40 atoms. The k-meshes have 27 to 64 points.", "The magnons are from linear spin-wave theory without anisotropy.", "Without a U, this fit gave KCuF₃ five times its measured temperature, so with spins on Cu its temperatures may be far too high.", "The Curie–Weiss temperature is much rougher than an ordering temperature, and can have the wrong sign where couplings compete.", "A coupling's neighbours are the number of such pairs that an atom of its first site has, on average.", "With the same couplings, quantum spins S would have mean-field and Curie–Weiss temperatures (S + 1)/S times as large as these classical ones.", "With a U the couplings and magnons may still be too strong. Classical spins order too low, which can hide that in the temperature.", "The remaining notes are on the crystal's structure and ground state.", "In our tests on ten oxides and oxychlorides of divalent Cu, the gap in r²SCAN with a U missed measured ones by 0.4 eV on average, and was from 1.0 too narrow to 0.4 too wide.", "r²SCAN+U can choose the wrong magnetic order, or give one to a crystal that really has none."], "caution": "Some of these results are doubtful; see the notes after them.", "structure": {"cell": {"a": 7.495}, "sites": [["Ba", "2a", 0, 0, 0], ["Cu", "6b", 0, 0.5, 0.5], ["Ti", "8c", 0.25, 0.25, 0.25], ["O", "24g", 0, 0.1839, 0.3083]], "relaxed_in": "r²SCAN+U (U = 3 eV on Cu and 1.4 eV on Ti)", "starting_structure": "a calculated one from the Open Quantum Materials Database"}, "values": {"neel_temperature_K": 11, "mean_field_temperature_K": 15, "curie_weiss_temperature_K": -5.1, "model_keeps_the_order": true, "magnon_bandwidth_meV": 12, "fastest_magnon_speed_km_per_s": 3.2, "mean_spins_with_what_they_induce_μB": {"Cu": 1.0}, "chief_couplings": [{"pair": "Cu–Cu", "distance_Å": 3.75, "neighbours": 4, "spins": "opposed", "J_meV": 0.25}, {"pair": "Cu–Cu", "distance_Å": 5.3, "neighbours": 8, "spins": "parallel", "J_meV": 0.32}, {"pair": "Cu–Cu", "distance_Å": 6.49, "neighbours": 8, "spins": "opposed", "J_meV": -0.45}, {"pair": "Cu–Cu", "distance_Å": 7.5, "neighbours": 2, "spins": "parallel", "J_meV": -0.53}, {"pair": "Cu–Cu", "distance_Å": 7.5, "neighbours": 2, "spins": "parallel", "J_meV": -0.08}, {"pair": "Cu–Cu", "distance_Å": 7.5, "neighbours": 2, "spins": "parallel", "J_meV": -0.07}]}, "ground_state": {"method": "r²SCAN+U", "program": "dft", "energy_above_hull_meV_per_atom": 74, "magnetic_order": "antiferromagnetic"}, "notes_on_the_results": {"notes": ["They are fitted to E = −Σ J e·e over pairs of unit vectors, so a positive J favours parallel spins. There are 6 couplings, out to 7.5 Å, which take in those of longer bonds. The fit misses the energies by 0.02 meV per spin, where those energies span 5.0 meV per spin.", "All of one atom's couplings add up to: Cu +3.78 meV. In such a sum each counts as positive where it favours this order. In the model, parallel spins lie 2.6 meV per spin above this order, with the structure held.", "In the model this order is stable against every small turn, so no spiral, canting or other order lies lower.", "Couplings that oppose this order cancel 39% of those that favour it. The Monte Carlo's figure is sensitive to errors in that share."]}, "run_times": {"this_property": ["r²SCAN+U single point, 4 runs (spin-polarised): from 16 s (20 atoms, 4×4×4 k-mesh) to 27 s (40 atoms, 3×3×3 k-mesh) on 4 vCPUs (AMD EPYC), summing to 94 s.", "r²SCAN+U single point, 8 runs (40 atoms, spin-polarised): from 13 s (3×3×3 k-mesh) to 31 s (30 k-points) on 16 vCPUs (AMD EPYC), summing to 2.9 min.", "UppASD, classical Heisenberg Monte Carlo temperature scan with the model's ground state and spin waves (6 spins and 78 couplings per cell, supercells of some thousands of spins): 27 s on 16 vCPUs (AMD EPYC).", "Together these used 60 vCPU-minutes."]}}